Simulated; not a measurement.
{"formula": "CaMn4O8", "space_group": "R-3m", "property": "relaxed structure and formation energy", "method": {"name": "r²SCAN+U (U = 1.7 eV on Mn)", "program": "dft", "known_error": "On oxides and halides with a U in our tests, it missed measured formation enthalpies by 0.03 eV per atom and volumes by 1% on average. Its competing phases and elements may have used any of our builds. Put on one zero, their energies agreed within 0.13 meV per atom in nine of ten, but about one magnetic run in fifty ended in another state."}, "notes": ["A learned potential took the relaxation's first steps, and DFT finished it. No distortion of lower symmetry was looked for, except any that an order of spins or orbitals brings, so the crystal may be unstable against one.", "The hull is built from a list of measured and predicted phases of these elements, in the same method. Most of those were relaxed by a learned potential and then loosely by DFT, which in a few left the potential's cell as it was.", "The energies of the metals with a U, and of O₂, F₂ and Cl₂, each have a shift that is fitted to measured formation enthalpies.", "A label such as Mn1 counts that element's sites, in the structure's order.", "The formation energy is relative to fcc Ca, Mn's fitted energy and O₂'s fitted energy.", "The relaxed crystal is itself among the listed phases, one from the Materials Project.", "r²SCAN+U can choose the wrong magnetic order, or give one to a crystal that really has none."], "caution": "Some of these results are doubtful; see the notes after them.", "structure": {"cell": {"a": 5.855, "c": 16.826}, "sites": [["Ca", "3a", 0, 0, 0], ["Mn", "3b", 0, 0, 0.5], ["Mn", "9d", 0.5, 0, 0.5], ["O", "6c", 0, 0, 0.2247], ["O", "18h", 0.1518, 0.8482, 0.1064]], "relaxed_in": "r²SCAN+U (U = 1.7 eV on Mn)", "before_relaxation": {"source": "a calculated one from the Alexandria database", "space_group": "R-3m", "cell": {"a": 5.995, "c": 16.907}, "sites": [["Ca", "3a", 0, 0, 0], ["Mn", "3b", 0, 0, 0.5], ["Mn", "9d", 0.5, 0, 0.5], ["O", "6c", 0, 0, 0.2253], ["O", "18h", 0.1527, 0.8473, 0.1061]]}}, "values": {"formation_energy_eV_per_atom": -2.127, "energy_above_hull_meV_per_atom": 77, "band_gap_eV": 0.0, "states_at_fermi_level_per_eV_per_atom": 0.17, "unenhanced_sommerfeld_coefficient_mJ_per_K2_per_mol_of_atoms": 0.41, "density_g_per_cm3": 3.87, "volume_Å3_per_atom": 12.81, "magnetic_order": "ferrimagnetic", "kind_of_order_is_decided_in_this_method": false, "net_moment_μB_per_formula_unit": 4.07, "dimensions_of_bonding": 3, "is_polar": false, "nearest_neighbours_Å": {"Mn–O": 1.91, "Ca–O": 2.36}, "neighbours": {"Ca": "6 O at 2.36 Å", "Mn1": "6 O at 2.10 Å [MnO₆ octahedron, angles 81 to 99°]", "Mn2": "6 O (4 at 1.91 and 2 at 1.95 Å) [MnO₆ octahedron, angles 81 to 99°]", "O1": "3 Mn at 1.95 Å", "O2": "3 Mn (2 at 1.91 and 1 at 2.10 Å) and 1 Ca at 2.36 Å"}, "shortest_distances_of_other_pairs_Å": {"Mn–Mn": 2.93, "Ca–Mn": 3.27}, "lowest_mixture_of_other_formulas": [{"formula": "Mn5O8", "space_group": "C2/m", "share_of_atoms": 0.5, "formation_energy_eV_per_atom": -1.976, "structure_is_from": "the Materials Project"}, {"formula": "Ca2Mn3O8", "space_group": "C2/m", "share_of_atoms": 0.5, "formation_energy_eV_per_atom": -2.432, "structure_is_from": "the Materials Project"}], "energy_above_that_mixture_meV_per_atom": 77}, "notes_on_the_results": {"notes": ["The states at the Fermi level are averaged over about 0.1 eV. Its bands overlap so little that this average may be what gives it most of them, so they and the Sommerfeld coefficient are only rough.", "Through its 6 O, Ca shares edges with 6 Mn, and corners with 6 Mn. Through its 6 O, Mn1 shares edges with 6 Mn, and corners with 6 Ca. Through its 6 O, Mn2 shares edges with 2 Ca and 6 Mn.", "Another structure of this formula, one from the Materials Project in space group P-1, lies 33 meV per atom below the crystal. That structure has a formation energy of −2.160 eV per atom and 12.8 Å³ per atom, and is listed with 13 atoms in its primitive cell. On its own mesh of k-points, that structure's gap is 1.1 eV in r²SCAN+U (a full calculation may find another magnetic order, and a gap that differs by about 1 eV).", "The magnetic order is undecided, since the lowest states are too close to rank with confidence.", "Occupations of the d shells' natural orbitals, out of 1 for each spin, with U = 1.7 eV on Mn: Mn1, majority 0.99 × 3, 0.96 × 2 and minority 0.12 × 2, 0.04 × 2, 0.03; Mn2, majority 1.00, 0.99 × 2, 0.51, 0.50 and minority 0.32, 0.31, 0.17, 0.10 × 2.", "The electrons with a U may settle in several states, and this is the lowest that a search found in this cell.", "It has no gap, as the valence and conduction bands overlap, by at least 0.08 eV.", "The crystal comes out as a metal with its U, which suits insulators: a U favours moments, and an order of charges or orbitals that would open a gap can be missed."]}, "run_times": {"relaxation_and_ground_state": ["The learned potential PET-OMat, first guess at the structure, which DFT may not use (13 atoms): 12 s on 4 vCPUs (Intel Xeon).", "r²SCAN+U single point, 15 runs (13 atoms, spin-polarised): from 7 s to 28 s (both of those: 4×4×4 k-mesh) on 4 vCPUs (AMD EPYC), summing to 3.7 min.", "r²SCAN+U single point, 11 runs (spin-polarised): from 8 s (26 atoms, 98 k-points, light settings) to 35 s (26 atoms, 392 k-points) on 16 vCPUs (AMD EPYC), summing to 2.8 min.", "r²SCAN+U search for the lowest filling of the orbitals, 2 runs (13 atoms, 16 k-points, spin-polarised, light settings): 7 to 17 s each on 4 vCPUs (AMD EPYC).", "r²SCAN+U relaxation, 3 runs (spin-polarised): from 16 s (13 atoms, 245 k-points, 7 steps) to 28 s (26 atoms, 196 k-points, 5 steps) on 16 vCPUs (AMD EPYC), summing to 60 s.", "r²SCAN+U single point with band energies, 5 runs (13 atoms, 784 k-points, spin-polarised): from 11 s (bands at 12 k-points) to 38 s (bands at 527 k-points) on 16 vCPUs (AMD EPYC), summing to 98 s.", "Together these used 1.7 vCPU-hours."]}}